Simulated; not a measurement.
{"formula": "Pb4SeBr6", "space_group": "Imm2", "property": "electronic permittivity and Born charges", "method": {"name": "HSE06 perturbation theory, with the ions held, on the structure from r²SCAN+rVV10", "program": "dft", "known_error": "In our tests of HSE06 on 19 crystals without moments, the electronic permittivity was typically 2% from the measured one, and at worst 35% too low."}, "notes": ["The indices and the reflectance, at normal incidence, hold well below the gap and above the vibrations, and the polarisability is by Clausius and Mossotti's relation. A single permittivity is a mean over directions, and the single index and the reflectance follow from the mean electronic permittivity. The principal indices are listed lowest first, and the birefringence is their spread.", "Tensors have x along a and y in the plane of a and b, and a Born tensor is that of the atom at its site's listed position, with a row for each direction of the field. An element's sites are numbered in the structure's order.", "The values leave out spin–orbit coupling.", "The remaining notes are on the crystal's structure and ground state.", "Without spin–orbit coupling, the gap in r²SCAN+rVV10 of a halide of Tl or Pb is typically about 10% too narrow.", "With spin–orbit coupling a gap in r²SCAN+rVV10 is usually too narrow, so it needn't be nearer the real one than the gap without."], "caution": "Some of these results are doubtful; see the notes after them.", "values": {"electronic_permittivity": 5.98, "refractive_index": 2.45, "principal_refractive_indices": [2.405, 2.413, 2.516], "birefringence": 0.112, "reflectance_below_the_gap": 0.176, "electronic_polarisability_Å3_per_formula_unit": 50.2, "electronic_permittivity_tensor": [[6.33, 0, 0], [0, 5.82, 0], [0, 0, 5.78]], "born_charges_e": [{"site": "Pb1", "mean": 3.46, "tensor": [[3.19, 0, 0], [0, 3.58, 0], [0, 0, 3.61]]}, {"site": "Pb2", "mean": 3.12, "tensor": [[3.54, 0, 0], [0, 3.67, 0], [0, 0, 2.16]]}, {"site": "Pb3", "mean": 3.83, "tensor": [[4.43, 0, 0], [0, 3.36, 0.22], [0, 0.54, 3.68]]}, {"site": "Se", "mean": -2.35, "tensor": [[-2.59, 0, 0], [0, -1.44, 0], [0, 0, -3.01]]}, {"site": "Br1", "mean": -1.98, "tensor": [[-2.34, 0, 0], [0, -2.09, 0.01], [0, 0.11, -1.51]]}, {"site": "Br2", "mean": -2.0, "tensor": [[-1.69, 0, 0], [0, -1.99, 0.25], [0, 0.03, -2.31]]}, {"site": "Br3", "mean": -1.97, "tensor": [[-2.48, 0, 0], [0, -2.18, -0.37], [0, -0.01, -1.24]]}]}, "structure": {"cell": {"a": 4.332, "b": 15.765, "c": 9.859}, "sites": [["Pb", "2a", 0, 0, 0], ["Pb", "2b", 0, 0.5, 0.0315], ["Pb", "4d", 0, 0.2452, 0.7776], ["Se", "2a", 0, 0, 0.7147], ["Br", "4d", 0, 0.1189, 0.2949], ["Br", "4d", 0, 0.3102, 0.078], ["Br", "4d", 0, 0.3629, 0.4687]], "relaxed_in": "r²SCAN+rVV10", "starting_structure": "a calculated one from the Materials Project"}, "ground_state": {"method": "r²SCAN+rVV10", "program": "dft", "energy_above_hull_meV_per_atom": 28, "magnetic_order": "none"}, "notes_on_the_results": {"notes": ["Those differ slightly, which adds to the error of any difference between the runs, and can by itself fail a check.", "The field's first k-mesh was too coarse, so HSE06's response is from a finer one.", "The structure's stability wasn't tested in HSE06. In r²SCAN+rVV10 a vibration at Γ is imaginary, at 28i cm⁻¹."]}, "run_times": {"this_property": ["HSE06 single point (11 atoms, 16 k-points): 18 s on 16 vCPUs (AMD EPYC).", "HSE06 DFPT permittivity and Born charges with their ground state (11 atoms, 16 k-points): 12 min on 16 vCPUs (AMD EPYC).", "r²SCAN DFPT permittivity and Born charges with their ground state (11 atoms, 16 k-points): 1.9 min on 4 vCPUs (AMD EPYC).", "r²SCAN DFPT permittivity and Born charges with their ground state (11 atoms, 60 k-points, further k-points of its own for the field's response): 33 s on 16 vCPUs (AMD EPYC).", "HSE06 DFPT permittivity and Born charges with their ground state (11 atoms, 81 k-points, further k-points of its own for the field's response): 85 s on 32 vCPUs (AMD EPYC).", "Together these used 4.4 vCPU-hours."]}}